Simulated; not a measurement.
{"formula": "HgFeCl14", "space_group": "C2", "property": "relaxed structure and formation energy", "method": {"name": "r²SCAN+rVV10", "program": "dft", "known_error": "On crystals of molecules or chains in our tests, it missed measured formation enthalpies by 0.07 eV per atom and volumes by 3% on average. Its competing phases and elements may have used any of our builds. Put on one zero, their energies agreed within 0.13 meV per atom in nine of ten, but about one magnetic run in fifty ended in another state."}, "notes": ["DFT took every step of the relaxation. No distortion of lower symmetry was looked for, except any that an order of spins or orbitals brings, so the crystal may be unstable against one.", "The values with spin–orbit coupling rest on a further run, with no atom moved and the spins started along c. All the others leave it out.", "The hull is built from a list of measured and predicted phases of these elements, in the same method. Most of those were relaxed by a learned potential and then loosely by DFT, which in a few left the potential's cell as it was.", "In our tests the cohesive energies of 22 transition metals missed by 0.4 eV per atom on average, and a compound carries its elements' errors in proportion.", "A label such as Cl1 counts that element's sites, in the structure's order.", "Our list of phases has no other structure of this formula, so none was compared.", "DFT overbinds the Cl₃⁻ ion. In our test of the free ion, Cl⁻ and Cl₂ bind by 1.07 eV in CCSD(T), but by 1.50 in r²SCAN and 1.29 in HSE06. So a crystal that holds it can seem more stable than it is, by about that difference for each ion. In our tests on three salts of Br₃⁻ and I₃⁻, which are measured from the solid halogens, r²SCAN and HSE06 differed by under 0.1 eV, against 0.6 to 0.7 for those of F₃⁻.", "Its gap is called direct or indirect in the zone of the magnetic cell, which is twice as large as the crystal's primitive cell and folds its bands.", "Without a U, the gap in r²SCAN+rVV10 of a compound with moments on an open d shell can be several times too narrow.", "r²SCAN+rVV10 can choose the wrong magnetic order, or give one to a crystal that really has none."], "caution": "Some of these results are doubtful; see the notes after them.", "values": {"formation_energy_eV_per_atom": -0.417, "energy_above_hull_meV_per_atom": 147, "cohesive_energy_eV_per_atom": 1.92, "band_gap_eV": 0.67, "gap_is_direct": true, "least_direct_gap_eV": 0.67, "density_g_per_cm3": 2.51, "volume_Å3_per_atom": 31.18, "magnetic_order": "antiferromagnetic", "kind_of_order_is_decided_in_this_method": true, "net_moment_μB_per_formula_unit": 0.0, "formation_energy_with_spin_orbit_eV_per_atom": -0.416, "band_gap_with_spin_orbit_eV": 0.65, "dimensions_of_bonding": 1, "is_polar": true, "nearest_neighbours_Å": {"Fe–Cl": 2.11, "Cl–Cl": 2.26, "Hg–Cl": 2.53}, "neighbours": {"Hg": "4 Cl (2 at 2.53 and 2 at 2.54 Å) [HgCl₄, with angles of 86, 97, 99 and 146°]", "Fe": "4 Cl at 2.11 Å [FeCl₄, with angles of 100, 101, 129 and 131°]", "Cl1, Cl2 and Cl6": "2 Cl at 2.26 to 2.30 Å (175 to 180° apart)", "Cl3 and Cl5": "1 Fe at 2.11 Å", "Cl4 and Cl8": "1 Cl at 2.26 to 2.28 Å and 1 Hg at 2.53 to 2.54 Å (Cl–Cl–Hg 107 to 116°)", "Cl7": "2 Cl at 2.27 and 2.30 Å (103° apart)"}, "lowest_mixture_of_other_formulas": [{"formula": "Cl2", "space_group": "Cmce", "share_of_atoms": 0.562, "formation_energy_eV_per_atom": -0.207, "structure_is_from": "the Materials Project"}, {"formula": "FeCl3", "space_group": "R-3", "share_of_atoms": 0.25, "formation_energy_eV_per_atom": -1.153, "structure_is_from": "the Materials Project"}, {"formula": "HgCl2", "space_group": "Pnma", "share_of_atoms": 0.188, "formation_energy_eV_per_atom": -0.845, "structure_is_from": "the Materials Project"}], "energy_above_that_mixture_meV_per_atom": 147, "lower_form_from_a_second_start": {"space_group": "C2", "cell": {"a": 9.26, "b": 16.761, "c": 7.55, "beta": 124.58}, "sites": [["Hg", "2a", 0, 0, 0], ["Fe", "2a", 0, 0.6803, 0], ["Cl", "2b", 0, 0.3166, 0.5], ["Cl", "2b", 0, 0.9306, 0.5], ["Cl", "4c", -0.0141, 0.7402, 0.2353], ["Cl", "4c", 0.1685, 0.9282, 0.8691], ["Cl", "4c", 0.2476, 0.6234, 0.1872], ["Cl", "4c", 0.1524, 0.187, 0.284], ["Cl", "4c", 0.0589, 0.3132, 0.2458], ["Cl", "4c", 0.2594, 0.0581, 0.3332]]}}, "structure": {"cell": {"a": 12.395, "b": 13.213, "c": 7.401, "beta": 124.59}, "sites": [["Hg", "2a", 0, 0, 0], ["Fe", "2a", 0, 0.5485, 0], ["Cl", "2b", 0, 0.3622, 0.5], ["Cl", "2b", 0, 0.8672, 0.5], ["Cl", "4c", 0.0439, 0.6151, 0.2941], ["Cl", "4c", 0.076, 0.8596, 0.8618], ["Cl", "4c", 0.1809, 0.4792, 0.1084], ["Cl", "4c", 0.1823, 0.241, 0.3214], ["Cl", "4c", 0.202, 0.3616, 0.5636], ["Cl", "4c", 0.1813, 0.1238, 0.098]], "relaxed_in": "r²SCAN+rVV10", "before_relaxation": {"source": "a calculated one from the Alexandria database", "space_group": "C2", "cell": {"a": 13.537, "b": 14.241, "c": 7.663, "beta": 117.6}, "sites": [["Hg", "2a", 0, 0, 0], ["Fe", "2a", 0, 0.5443, 0], ["Cl", "2b", 0, 0.3388, 0.5], ["Cl", "2b", 0, 0.8857, 0.5], ["Cl", "4c", 0.0336, 0.6104, 0.27], ["Cl", "4c", 0.0759, 0.8783, 0.8362], ["Cl", "4c", 0.1543, 0.477, 0.0743], ["Cl", "4c", 0.1754, 0.2115, 0.3548], ["Cl", "4c", 0.1753, 0.3385, 0.5287], ["Cl", "4c", 0.1854, 0.0806, 0.1804]]}}, "notes_on_the_results": {"notes": ["The crystal's relaxation moved far from the starting structure.", "The strongest bonds, judged by their lengths, form chains and separate FeCl₄ groups, and the shortest contact between those is Cl–Cl at 3.30 Å.", "Started from a learned potential's guess instead, DFT relaxes the crystal into another form, with space group C2 and 30.15 Å³ per atom, which is 8 meV per atom lower, and which the energy above the hull doesn't count. That form is antiferromagnetic, with moments of up to 3.11 μB within atomic spheres.", "Neighbours in that form: Hg has 4 Cl (2 at 2.49 and 2 at 2.57 Å) [HgCl₄, with angles of 97, 104, 124 and 134°]. Fe has 4 Cl (2 at 2.11 and 2 at 2.12 Å) [FeCl₄ tetrahedron, angles 102 to 127°]. Cl1, Cl2 and Cl6 have 2 Cl at 2.24 to 2.32 Å (177 to 178° apart). Cl3 and Cl5 have 1 Fe at 2.11 to 2.12 Å. Cl4 and Cl8 have 1 Cl at 2.30 to 2.32 Å and 1 Hg at 2.49 to 2.57 Å (Cl–Cl–Hg 97 to 108°). Cl7 has 2 Cl at 2.24 and 2.27 Å (100° apart).", "In that form the strongest bonds, judged by their lengths, form chains and separate FeCl₄ groups, and the shortest contact between those is Cl–Cl at 3.36 Å.", "The other values and the later notes are of the crystal, and not of that form.", "The formation energy is relative to solid Hg, ferromagnetic bcc Fe and Cl₂ molecules.", "The spins lie 7.4 Å or more apart and hardly couple, so they would be paramagnetic at all but the lowest temperatures."]}, "run_times": {"relaxation_and_ground_state": ["The learned potential PET-OMat, first guess at the structure, which DFT may not use (16 atoms): 12 s on 4 vCPUs (AMD EPYC).", "r²SCAN+rVV10 single point, 32 runs: from 7 s (16 atoms, 45 k-points, light settings) to 1.8 min (16 atoms, 96 k-points, spin-polarised) on 16 vCPUs, summing to 17 min.", "r²SCAN+rVV10 single point (16 atoms, 40 k-points, light settings): 12 s on 4 vCPUs (AMD EPYC).", "r²SCAN+rVV10 relaxation, 11 runs (spin-polarised): from 13 s (16 atoms, 40 k-points, 2 steps) to 2.8 min (16 atoms, 36 k-points, 23 steps) on 16 vCPUs, summing to 9.9 min.", "r²SCAN+rVV10 single point with band energies, 4 runs (32 atoms, spin-polarised): from 27 s (12 k-points, bands at 9 k-points) to 4.6 min (45 k-points, bands at 79 k-points) on 16 vCPUs (Intel Xeon), summing to 9.2 min.", "r²SCAN+rVV10+SOC single point with band energies (32 atoms, 12 k-points, bands at 9 k-points): 2.3 min on 16 vCPUs (Intel Xeon).", "Together these used 10 vCPU-hours."]}}